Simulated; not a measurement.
{"formula": "ZrCrIn5", "space_group": "P4/mmm", "property": "magnetic ground state among collinear orders", "method": {"name": "r²SCAN", "program": "dft", "known_error": "On metals of V to Ni other than oxides and halides in our tests, it told rightly whether a magnet has a net moment or is an antiferromagnet in 82 of 96, made strong magnets' net moments 14% too large on average, and gave moments to 13 of 22 that have no magnetic order. Its competing phases and elements may have used any of our builds. Put on one zero, their energies agreed within 0.13 meV per atom in nine of ten, but about one magnetic run in fifty ended in another state."}, "notes": ["The moments are spins alone, and a site's is that within a sphere whose radius is about 0.4 of its atom's shortest bond.", "A label such as In2 counts that element's sites, in the structure's order.", "r²SCAN puts the magnetic metals Cr, Fe and Co too low in energy beside many of their compounds, so one that has been made can seem unstable, most of all where that element is among its competing phases.", "Plain r²SCAN's moments in the antiferromagnetic metals that we tested were about right where the measured ones are large, but 1 to 2 μB too high where those are about 2 μB or less. Plain r²SCAN also gives moments, small or large, to many metals that have no magnetic order."], "caution": "Some of these results are doubtful; see the notes after them.", "structure": {"cell": {"a": 4.51, "c": 7.716}, "sites": [["Zr", "1a", 0, 0, 0], ["Cr", "1b", 0, 0, 0.5], ["In", "1c", 0.5, 0.5, 0], ["In", "4i", 0, 0.5, 0.2903]], "relaxed_in": "r²SCAN", "starting_structure": "a guess, made by putting other elements into a known structure and scaling its cell"}, "values": {"magnetic_order": "antiferromagnetic", "kind_of_order_is_decided_in_this_method": true, "net_moment_μB_per_formula_unit": 0.0, "site_moments_μB": {"Cr": [3.4, -3.4], "In2": [0.03, -0.03]}, "list_of_orders": [{"order": "parallel spins", "energy_meV_per_magnetic_atom": 0}, {"order": "the ground state's order (spins opposed in none of the Cr–Cr pairs at 4.58 Å and all at 7.50 Å)", "energy_meV_per_magnetic_atom": 0.5}, {"order": "spins opposed in 1/4 of the Cr–Cr pairs at 4.58 Å and none at 7.50 Å", "energy_meV_per_magnetic_atom": 28}, {"order": "spins opposed in half of the Cr–Cr pairs at 4.58 Å and none at 7.50 Å", "energy_meV_per_magnetic_atom": 89}, {"order": "spins opposed in all of the Cr–Cr pairs at 4.58 Å and none at 7.50 Å", "energy_meV_per_magnetic_atom": 124}]}, "ground_state": {"method": "r²SCAN", "program": "dft", "energy_above_hull_meV_per_atom": 77}, "notes_on_the_results": {"notes": ["By their coarse meshes of k-points, the list's energies can be several meV off.", "Spins are parallel out to 6.38 Å, and opposed in all of the Cr–Cr pairs at 7.72 Å and in all at 8.94 Å. The spins form alternating (001) layers, 7.7 Å apart.", "This is the lowest state found from seven collinear starts. The list's distances and energies, per Cr, are from rougher runs with fewer k-points, on the structure relaxed from parallel spins. With the two compared states relaxed and with the full k-points, this state lies 9.2 meV per Cr below parallel spins. The list leaves out further states, from +200 up."]}}